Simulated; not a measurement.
{"formula": "Pd2AgBi", "space_group": "Fm-3m", "property": "electron–phonon coupling and superconductivity", "method": {"name": "An attempt at harmonic phonons and their coupling to the electrons by linear response in PBEsol, with spin–orbit coupling", "program": "dft", "known_error": "In our tests on 11 heavy superconductors it gave 0.4 to 3.4 times the measured transition temperatures, and typically 0.8 times."}, "notes": ["The second relaxation has no spin–orbit coupling.", "It's in PBEsol since we don't run r²SCAN's linear response with spin–orbit coupling."], "structure": {"cell": {"a": 6.626}, "sites": [["Pd", "8c", 0.25, 0.25, 0.25], ["Ag", "4a", 0, 0, 0], ["Bi", "4b", 0.5, 0.5, 0.5]], "relaxed_in": "r²SCAN", "starting_structure": "a calculated one from the Materials Project"}, "values": {"electron_phonon_coupling_lambda": null, "superconducting_temperature_K": null}, "ground_state": {"method": "r²SCAN", "program": "dft", "energy_above_hull_meV_per_atom": 17, "magnetic_order": "none"}, "notes_on_the_results": {"notes": ["No value is given. In PBEsol it has an imaginary harmonic phonon, of 1.9i meV at q = (0.67, 0.67, 0) in the reciprocal axes of the cell that is given, which is small enough to be an error of the meshes or the functional. In that phonon, Pd has 63% of the atoms' mean square displacement, Bi 19% and Ag 18%. Of the mean square motion between Pd and its nearest neighbours (Bi and Ag), 1% is along the bonds and the rest across them. There were 2 runs, in which the phonons' mesh, the k-points and the Fermi surface's mesh stood for supercells of the following widths. At 14, 42 and 102 Å, a calculated phonon was imaginary, at 1.8i meV. At 14, 56 and 102 Å, a calculated phonon was imaginary, at 1.9i meV. For the linear response, the crystal was first relaxed again in PBEsol, where its volume is 2.9% smaller."]}, "run_times": {"this_property": ["PBEsol single point (4 atoms, 5×5×5 k-mesh): 6 s on 4 vCPUs (Intel Xeon).", "PBEsol relaxation, 2 runs (4 atoms): 9 s (8×8×8 k-mesh, 5 steps) and 10 s (14×14×14 k-mesh, 4 steps) on 4 vCPUs (Intel Xeon).", "PBEsol+SOC DFPT electron–phonon coupling with its ground state, Boltzmann resistivity and Eliashberg equations, completed despite an imaginary phonon, 2 runs (4 atoms, 3×3×3 q-mesh, 22×22×22 fine k- and q-mesh): 24 min (9×9×9 k-mesh) and 24 min (12×12×12 k-mesh) on 60 vCPUs (Intel Xeon).", "Together these used 48 vCPU-hours."]}}